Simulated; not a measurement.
{"formula": "SrPd2SnSb", "space_group": "P4/nmm", "property": "Mössbauer parameters", "of": {"nucleus": "119Sn"}, "method": {"name": "r²SCAN", "program": "dft", "known_error": "In our tests its isomer shifts missed 27 measured ones by 0.12 mm/s on average, and its splittings were typically a quarter off, and too large for tin(II)."}, "notes": ["The parameters are for atoms at rest. Velocities are for the γ ray of 23.87 keV. The splitting has the sign of eQVzz, for the excited level's tabulated quadrupole moment Q of −132 mb (Stone, IAEA, INDC(NDS)-0833, 2021).", "The isomer shift is against CaSnO₃ or SnO₂, from the density at the nucleus by a straight line that is fitted to the measured shifts of 27 sites. How well it ranks similar crystals hasn't been tested.", "Spin–orbit coupling is left out, which can move the gradients at and beside Sn and Sb. In our tests it moved some heavy elements' by next to nothing, and Bi's in Bi₂Se₃ by over half."], "structure": {"origin_choice": 2, "cell": {"a": 4.593, "c": 10.965}, "sites": [["Sr", "2c", 0.25, 0.25, 0.2416], ["Pd", "2a", 0.75, 0.25, 0], ["Pd", "2c", 0.25, 0.25, 0.6313], ["Sn", "2b", 0.75, 0.25, 0.5], ["Sb", "2c", 0.25, 0.25, 0.8726]], "relaxed_in": "r²SCAN", "starting_structure": "a calculated one from the Open Quantum Materials Database"}, "values": {"sites": {"Sn": {"isomer_shift_mm_per_s": 1.85, "quadrupole_splitting_mm_per_s": 1.0, "Vzz_1e21_V_per_m2": -12.1, "asymmetry": 0, "Vzz_axis": "along c"}}}, "ground_state": {"method": "r²SCAN", "program": "dft", "energy_above_hull_meV_per_atom": 0, "magnetic_order": "none"}, "notes_on_the_results": {"notes": ["By Löwdin's projections, Sn's valence shell holds 1.37 s and 2.73 p electrons, of which the p orbital along the axis of Vzz holds 1.05 electrons, and the two across it 0.84 each on average. These counts move charge from anions to cations, so they compare only between sites with like neighbours, and to about 0.03 electron. In our tests such counts followed large changes of a gradient, but not always those of about 10%. In a few test crystals an s electron was worth about +3.6 mm/s of shift, and a p electron −0.4.", "The remaining notes are on the crystal's structure and ground state.", "The crystal's relaxation began in space group P2_1/m with 10 atoms in the primitive cell, and ended within 0.03 Å of the higher symmetry of space group P4/nmm."]}, "run_times": {"this_property": ["r²SCAN single point with electric field gradients, 2 runs (10 atoms): 18 s (784 k-points) and 37 s (1,620 k-points) on 16 vCPUs (AMD EPYC).", "r²SCAN single point (10 atoms, 384 k-points): 19 s on 16 vCPUs (AMD EPYC).", "Together these used 20 vCPU-minutes."]}}